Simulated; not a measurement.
{"formula": "InAs", "space_group": "F-43m", "property": "a dopant's or impurity's charge states, levels and formation energy", "of": {"defect": "Au on In's site"}, "series": ["Guests on In's site in InAs (F-43m)", "Au on In's site in different crystals"], "results": {"r²SCAN+rVV10": {"method": {"name": "r²SCAN+rVV10 supercell at one k-point, searched from several starting structures in PBEsol, corrected for its size, and set against HSE06's band edges, with the energies of the states that are stable or nearly so from a larger supercell of 128 atoms at four k-points", "program": "VASP 6.6.1 for the supercells and the alignment of the band edges, and our DFT code for the host's permittivities, gap in HSE06 and competing phases, with our own scripts for the search, the relaxations and the size correction", "known_error": "As it's run here, against 33 measured levels of 4d and 5d metals on a site (21 in Si or Ge), this method was 0.18 eV off on average, or 14% of the gap (35% at worst), and mostly too high, where guessing mid-gap is 26% off. Any that it didn't find in the gap (5) count as at its edge. That passed our mark. For impurities of all sorts it missed our pass mark in Ge, since it lacked over a fifth of the levels and it often mistook the change from one guest to another: 29 levels were 24% of the gap off on average, and mostly too high. The tests of the method as it's run here weren't blind: the calculation, and our rules for which values count, were refined after results on those cases had been seen, though nothing was fitted to them. Formation energies were checked only for 8 interstitial 3d metals in Si, and were 0.43 eV (16%) from measured ones on average, and mostly too low.", "formation_energies": "They are VASP's, all raised by 0.06 eV, which is our DFT code's difference from it on single points at a charge of 0, each with its own elements. That is because VASP's PAW files here are lighter."}, "values": {"host_band_gap_in_HSE06_eV": 0.43, "stable_charges": [0, -1], "further_charges_may_be_stable": true, "transition_levels": [{"charges": "0/-1", "above_valence_band_eV": 0.35, "below_conduction_band_eV": 0.07}], "formation_energy_with_fermi_level_at_valence_band_top_eV": {"0": 1.71, "-1": 2.06}, "formation_energy_with_fermi_level_in_mid_gap_eV": 1.71, "growth_for_these_energies": {"favours_the_defect": "most", "chemical_potentials_from_elements_at_0_K_eV": {"Au": 0.0, "In": -0.69}, "in_equilibrium_with": ["elemental Au", "solid Au₂As₃ (structure by analogy)"]}, "unpaired_electrons": {"0": null, "-1": 1}}, "bader_charges": {"method": "Bader's partition of r²SCAN+rVV10's density in our DFT code, on VASP's structures and spins, in units of e. They are usually much smaller than formal charges.", "by_the_cell's_charge": {"0": {"guest": -0.21, "atom_that_it_replaces": 0.84, "nearest_neighbours": [{"element": "As", "count": 4, "mean_charge": -0.57, "in_the_perfect_crystal": -0.84}]}, "−1": {"guest": -0.25, "atom_that_it_replaces": 0.84, "nearest_neighbours": [{"element": "As", "count": 4, "mean_charge": -0.6, "in_the_perfect_crystal": -0.84}]}}}, "second_code": {"method": "Our DFT code repeated the stable states in r²SCAN+rVV10 as single points on VASP's structures and spins, with its own PAW files and its own energies of the elements. It then searched each for a lower electronic state, with the spin free and the atoms held. The structures, the band edges, any change in a larger supercell and any hydrogen-like estimate are taken from the first calculation, so those aren't checked.", "levels_above_valence_band": {"(0/−1)": {"VASP_eV": 0.35, "dft_eV": 0.35, "difference_as_percent_of_the_gap": 0.5}}, "formation_energy_from_the_elements_in_mid_gap": {"VASP_eV": 2.35, "dft_eV": 2.4, "difference_as_percent": 2.3}, "search_by_charge": {"0": "It found a state 0.07 eV below its first run, with opposed moments and no net spin.", "−1": "It found no state more than 0.05 eV lower."}}}, "HSE06": {"method": {"name": "HSE06 supercell at one k-point, with the atoms relaxed from where r²SCAN+rVV10 left them after a search in PBEsol, and also from where the other hybrid did, and corrected for its size, with r²SCAN+rVV10's changes of energy in a larger supercell of 128 atoms at four k-points", "program": "Our DFT code, after the semilocal runs in VASP 6.6.1, with our own scripts for the search, the relaxations and the size correction", "known_error": "As it's run here, against 33 measured levels of 4d and 5d metals on a site (21 in Si or Ge), this method was 0.12 eV off on average, or 10% of the gap (32% at worst), and mostly too high, where guessing mid-gap is 26% off. Any that it didn't find in the gap (6) count as at its edge. That passed our mark. For impurities of all sorts it missed our pass mark in Ge, since it lacked over a fifth of the levels and it often mistook the change from one guest to another: 30 levels were 24% of the gap off on average, and mostly too high. The tests of the method as it's run here weren't blind: the calculation, and our rules for which values count, were refined after results on those cases had been seen, though nothing was fitted to them."}, "values": {"host_band_gap_eV": 0.43, "stable_charges": [0, -1], "transition_levels": [{"charges": "0/-1", "above_valence_band_eV": 0.38, "below_conduction_band_eV": 0.05, "doubt": "Its hole may be widely spread, which in so small a cell makes it too deep"}]}}, "DD-RSH-CAM": {"method": {"name": "DD-RSH-CAM supercell at one k-point, with the atoms relaxed from where r²SCAN+rVV10 left them after a search in PBEsol, and corrected for its size, with r²SCAN+rVV10's changes of energy in a larger supercell of 128 atoms at four k-points", "program": "Our DFT code, after the semilocal runs in VASP 6.6.1, with our own scripts for the search, the relaxations and the size correction", "known_error": "As it's run here, against 31 measured levels of 4d and 5d metals on a site (21 in Si or Ge), this method was 0.17 eV off on average, or 13% of the gap (32% at worst), and mostly too high, where guessing mid-gap is 25% off. Any that it didn't find in the gap (6) count as at its edge. That passed our mark. It gave no value for 2 more. For impurities of all sorts it missed our pass mark in Ge, since it lacked over a fifth of the levels and it often mistook the change from one guest to another: 30 levels were 23% of the gap off on average, and mostly too high. The tests of the method as it's run here weren't blind: the calculation, and our rules for which values count, were refined after results on those cases had been seen, though nothing was fitted to them."}, "values": {"host_band_gap_eV": 0.53, "stable_charges": [0, -1], "further_charges_may_be_stable": true, "transition_levels": [{"charges": "0/-1", "above_valence_band_eV": 0.33, "below_conduction_band_eV": 0.21, "doubt": "Its hole may be widely spread, which in so small a cell makes it too deep"}]}}}, "agreement": "The functionals r²SCAN+rVV10, HSE06 and DD-RSH-CAM agree that this defect can turn negative (an acceptor level), and that it is stable at a charge of 0 and −1. A level counts here however deep it is, and needn't dope the crystal. Further charges may be stable in r²SCAN+rVV10 and DD-RSH-CAM. The one level that can be compared is (0/−1): r²SCAN+rVV10, HSE06 and DD-RSH-CAM put it 81%, 88% and 62% of the way up their gaps, and differ by 26% of the gap. These results aren't independent: the hybrids start from r²SCAN+rVV10's structures and spins, or from each other's, and try no other charge, and r²SCAN+rVV10 takes HSE06's band edges. At a charge of 0 their spins differ, with a net moment of 2 μB in r²SCAN+rVV10, 0 μB in HSE06 and 2 μB in DD-RSH-CAM.", "formation_energy_from_the_elements_in_mid_gap": {"about": "The guest comes from its element at 0 K, and any atom that it replaces returns to its own, so no compound limits their chemical potentials. The Fermi level is in the middle of HSE06's gap, and each method has its own lowest charge there. The elements have r²SCAN's structures and magnetic orders in each method, but for weak moments and moves worth under 0.05 eV, and any change that r²SCAN found in a larger supercell is added in each. Unless it's noted otherwise, the r²SCAN and rev-vdW-DF2 values are VASP's, shifted by our DFT code's difference from it on single points in r²SCAN. The HSE06 value comes from the same code and supercells as its levels, with no dispersion forces. The rev-vdW-DF2 value comes from single points in VASP on r²SCAN's structures and spins, at each charge within 0.5 eV of the lowest in r²SCAN. HSE06's and rev-vdW-DF2's formation energies haven't been checked against measurements.", "r²SCAN+rVV10": {"program": "VASP, shifted towards our DFT code", "charge": 0, "energy_eV": 2.4}, "HSE06": {"program": "our DFT code", "charge": 0, "energy_eV": 2.17, "by_charge_with_fermi_level_at_valence_band_top_eV": {"0": 2.17, "−1": 2.55}}, "rev-vdW-DF2": {"program": "VASP, shifted towards our DFT code", "charge": 0, "energy_eV": 2.03}, "agreement": {"on_the_sign": "they agree", "spread_eV": 0.37, "spread_as_percent_of_the_mean_size": 17}}, "explaining_quantities": {"about": "These are for the first supercell, and the charges that came out stable, except those whose energy is only an estimate. Each functional relaxes from the last one's structure, and stops once it's predicted to gain under 8 meV more (16 in r²SCAN, after its first step), so distances may be a few hundredths of an Å off its own minimum, or still the last one's. One k-point can split bonds that should be equal, by as much as 6% for a soft centre in a narrow gap, and so a splitting of that size doesn't show a real distortion. A guest's move off its site may be false too. Orbitals are Kohn–Sham ones at the supercell's one k-point, which misses the band edges, and count from that functional's own valence-band top with no correction for the cell's charge, so they aren't transition levels. The nearest atoms needn't all be bonded.", "host_band_edges_on_r²SCAN+rVV10's_structure_with_the_mean_potentials_aligned": {"r²SCAN+rVV10": {"valence_band_top_eV": 0.0, "conduction_band_bottom_eV": 0.13}, "HSE06": {"valence_band_top_eV": -0.16, "conduction_band_bottom_eV": 0.26}}, "host_static_permittivity_in_HSE06_principal_values": [14.7, 14.7, 14.7], "r²SCAN+rVV10": {"moments_and_shares": "within VASP's atomic spheres", "nearest_atoms_of_the_replaced_atom_Å": {"As": [2.63, 2.63, 2.64, 2.64]}, "by_charge": {"0": {"is_settled": false, "nearest_atoms_Å": {"As": [2.5, 2.51, 2.56, 2.56]}, "guest_off_its_site_Å": 0.06, "largest_move_of_a_host_atom_Å": 0.12, "the_cell's_moment_μB": 2, "moment_on_the_guest_μB": 0.26, "highest_filled_orbital": {"eV": 0.1, "percent_on_the_guest": 11}, "lowest_empty_orbital": {"eV": 0.12, "percent_on_the_guest": 25}}, "-1": {"nearest_atoms_Å": {"As": [2.51, 2.51, 2.54, 2.54]}, "guest_off_its_site_Å": 0.01, "largest_move_of_a_host_atom_Å": 0.12, "the_cell's_moment_μB": 1, "moment_on_the_guest_μB": 0.14, "highest_filled_orbital": {"eV": 0.2, "percent_on_the_guest": 17}, "lowest_empty_orbital": {"eV": 0.48, "percent_on_the_guest": 23}}}}, "HSE06": {"moments_and_shares": "Hirshfeld's and Voronoi's, in our DFT code", "nearest_atoms_of_the_replaced_atom_Å": {"As": [2.63, 2.63, 2.64, 2.64]}, "by_charge": {"0": {"nearest_atoms_Å": {"As": [2.5, 2.5, 2.56, 2.56]}, "guest_off_its_site_Å": 0.05, "largest_move_of_a_host_atom_Å": 0.14, "the_cell's_moment_μB": 0, "highest_filled_orbital": {"eV": -0.17, "percent_on_the_guest": 13}, "lowest_empty_orbital": {"eV": 0.45, "percent_on_the_guest": 13}}, "-1": {"no_atom_moved_in_this_functional": true, "nearest_atoms_Å": {"As": [2.51, 2.51, 2.54, 2.54]}, "guest_off_its_site_Å": 0.01, "largest_move_of_a_host_atom_Å": 0.12, "the_cell's_moment_μB": 1, "moment_on_the_guest_μB": 0.18, "highest_filled_orbital": {"eV": 0.11, "percent_on_the_guest": 10}, "lowest_empty_orbital": {"eV": 0.71, "percent_on_the_guest": 18}}}}, "DD-RSH-CAM": {"moments_and_shares": "Hirshfeld's and Voronoi's, in our DFT code", "nearest_atoms_of_the_replaced_atom_Å": {"As": [2.63, 2.63, 2.64, 2.64]}, "by_charge": {"+1": {"is_settled": false, "nearest_atoms_Å": {"As": [2.51, 2.52, 2.56, 2.57]}, "guest_off_its_site_Å": 0.04, "largest_move_of_a_host_atom_Å": 0.13, "the_cell's_moment_μB": 1, "moment_on_the_guest_μB": 0.21, "highest_filled_orbital": {"eV": -0.26, "percent_on_the_guest": 11}, "lowest_empty_orbital": {"eV": 0.35, "percent_on_the_guest": 15}}, "0": {"nearest_atoms_Å": {"As": [2.51, 2.52, 2.58, 2.58]}, "guest_off_its_site_Å": 0.07, "largest_move_of_a_host_atom_Å": 0.12, "the_cell's_moment_μB": 2, "moment_on_the_guest_μB": 0.32, "highest_filled_orbital": {"eV": 0.0, "percent_on_the_guest": 5}, "lowest_empty_orbital": {"eV": 0.44, "percent_on_the_guest": 16}}, "-1": {"nearest_atoms_Å": {"As": [2.52, 2.52, 2.55, 2.55]}, "guest_off_its_site_Å": 0.0, "largest_move_of_a_host_atom_Å": 0.11, "the_cell's_moment_μB": 1, "moment_on_the_guest_μB": 0.17, "highest_filled_orbital": {"eV": 0.11, "percent_on_the_guest": 8}, "lowest_empty_orbital": {"eV": 0.78, "percent_on_the_guest": 16}}}}}, "structure": {"host": {"relaxed_in": "r²SCAN+rVV10", "relaxed_by": "our DFT code", "cell": {"a": 6.082}, "sites": [["In", "4a", 0, 0, 0], ["As", "4c", 0.25, 0.25, 0.25]], "starting_structure": "a measured one from the Crystallography Open Database"}, "defect_in_r²SCAN+rVV10": {"supercell_vectors_Å": [[9.123, 0.0, -9.123], [0.0, 9.123, -9.123], [9.123, 9.123, 0.0]], "the_16_nearest_atoms_from_the_guest_by_charge_Å": {"0, not settled": [["As", 1.49, 1.35, 1.5], ["As", -1.5, 1.34, -1.51], ["As", 1.46, -1.5, -1.48], ["As", -1.48, -1.5, 1.46], ["In", -3.02, 2.93, -0.01], ["In", -0.02, 2.94, -3.02], ["In", 3.03, 2.94, 0.03], ["In", 0.03, 2.94, 3.03], ["In", 3.02, -3.05, -0.01], ["In", -0.01, -3.05, 3.03], ["In", 3.04, -0.04, -3.04], ["In", -3.04, -0.04, 3.04], ["In", -3.03, -3.06, 0.01], ["In", 0.01, -3.06, -3.03], ["In", 3.05, -0.04, 3.05], ["In", -3.06, -0.05, -3.06]], "-1": [["As", 1.45, 1.44, 1.45], ["As", -1.45, 1.45, -1.45], ["As", -1.43, -1.52, 1.45], ["As", 1.44, -1.51, -1.44], ["In", -2.98, -0.01, 2.99], ["In", 2.99, -0.01, -2.99], ["In", -3.0, 0.05, -3.01], ["In", 3.01, 0.05, 3.01], ["In", 3.01, 3.02, 0.05], ["In", -3.01, 3.02, -0.05], ["In", 0.05, 3.02, 3.01], ["In", -0.05, 3.03, -3.01], ["In", -3.01, -3.04, 0.02], ["In", 3.02, -3.03, -0.01], ["In", 0.02, -3.04, -3.02], ["In", -0.01, -3.04, 3.03]]}}}, "notes": {"on all the methods": ["Charges from +2 to −2 were calculated, in a supercell of 54 atoms whose images lie 12.9 Å apart. There, at one mean-value k-point, away from Γ, VASP relaxed 43 defect structures with PBEsol, and then, with r²SCAN+rVV10, the best at each charge that the defect held. A relaxation stops, often at its first step in the second functional, once it is predicted to gain under 4 meV more in the first or 8 meV in the second (16 after its first step), and that gain is counted. One that runs out of steps may have up to 50 meV left. The size correction (after Kumagai and Oba) uses a static permittivity of 14.7, from our DFT code's perturbation theory with HSE06. Of the structures in PBEsol, 28 began from random distortions, at charges of +2, +1, 0, −1 and −2. Where PBEsol left other forms near the best there, the lowest few were relaxed in r²SCAN+rVV10 too. That stage found no clearly lower state that is counted.", "An electron that might trap itself beside it wasn't sought.", "Only the nearest neighbours are listed, so longer bonds may be left out.", "Every value leaves out spin–orbit coupling, which in r²SCAN+rVV10 narrows the host's gap by 0.11 eV (80%). It is strong in the 5d shell of Au, so any level or spin that involves that shell is less sure.", "The host was relaxed with its symmetry kept. On a coarser k-mesh that both codes took, VASP's gap with the supercell's PAW files differs from our DFT code's in HSE06 by −0.006 eV (−1.5%), and in DD-RSH-CAM by −0.042 eV (−7.8%). The conduction-band bottom is set by our DFT code's gap, so depths below it from VASP's cells would change by as much against VASP's own.", "DD-RSH-CAM's share of exact exchange comes from the electronic permittivity in HSE06, since r²SCAN nearly closes the gap, and wasn't made self-consistent. Fitted to the screening in the random-phase approximation on r²SCAN's bands, its inverse range is 1.17 Å⁻¹.", "Spin–orbit coupling closes the host's gap in r²SCAN, or nearly does, and may invert its bands, so that gap's change may understate how far the edges move.", "The search can still miss a lower structure. In 91 settled defects of a random sample, twelve further random starting structures at each charge that they held lowered the least energy at some Fermi level by over 0.1 eV in 11, in r²SCAN's first supercell. The median of those falls was 0.4 eV (17% of the gap), and the largest 1.9 eV. Counting unstable charges too, 27 of 424 states fell by over 0.1 eV. This record's values include no such further random structures.", "To scale any error here, 0.1 eV is 23% of this crystal's gap in HSE06. The tests and other runs of ours that the methods' notes cite mostly used earlier builds of the programs."], "on r²SCAN+rVV10": ["At a charge of 0, r²SCAN+rVV10 in our DFT code has a state with opposed moments and no net spin that lies 0.07 eV lower on the same structure. It has a carrier in a wide orbital, which that functional's narrow gap favours, so it may be false.", "Aligned by the mean electrostatic potential, HSE06's valence-band top lies 0.16 eV below r²SCAN+rVV10's, and its conduction-band bottom 0.14 eV above r²SCAN+rVV10's, whose gap is 0.13 eV with the supercell's settings. Unless it is said below, a deep level stays put while those edges move, so its depth changes by that edge's shift.", "With r²SCAN+rVV10, VASP also relaxed the states that are stable or nearly so in a larger supercell, of 128 atoms whose images lie 17.2 Å apart, and corrected them likewise. That changed their energies by +0.06 eV at 0, +0.09 eV at −1 and −0.01 eV at −2. In that cell they and the perfect crystal were last relaxed with four k-points in place of one, which by itself changed their energies by up to 0.01 eV, except that a state with a trapped or a widely spread carrier kept one, and takes that change from a state without it. The results include those changes, while the structures are the first cell's. Any other charge takes the change of the nearest one that was repeated. Counting from the valence-band top, the first cell alone gave (0/−1) at 0.32 eV.", "At a charge of 0 and −1 the hole has a wide orbital made of the band's own states, so that hole's energy is counted from the valence-band top, and moves with it from r²SCAN to HSE06.", "At a charge of 0, with two unpaired electrons and 47% of the atoms' spin on one Au and two As, it has 4 As at 2.50 to 2.56 Å, where In had 4 As at 2.63 Å. At a charge of −1, with one unpaired electron and 64% of the atoms' spin on one Au and three As, it has 4 As at 2.51 to 2.54 Å, where In had 4 As at 2.63 Å.", "Where Au has a partly filled d or f shell, its levels are less sure, since r²SCAN misplaces such a shell. The spin isn't settled, since in the first supercell, with no unpaired electrons the charge of 0 lies only about 0.01 eV higher than with two.", "These further numbers aren't settled. A state at a charge of +1 isn't counted, since a carrier is too loosely held for this method to be trusted on its energy. If it is counted, then by r²SCAN+rVV10's own states, at +2, +1, 0, −1 and −2, (+1/0) lies 0.05 eV above the valence-band top. A carrier in a wide orbital is counted from its band edge there, and moves with it from r²SCAN to HSE06. The energy of so spread a hole depends on the cell. At its one k-point, the perfect crystal's highest filled level lies 0.09 eV below the valence-band top.", "These numbers aren't settled, and are only for information. With the Fermi level at the valence-band top, the formation energy came out at 2.20 eV at a charge of +2.", "With the Fermi level at the valence-band top, the formation energy is 2.66 eV at a charge of −2. By these runs that charge is never stable, and in a larger cell the defect may not keep it.", "The level (0/−1) lies so near the conduction-band bottom that the charge −1 may not be stable.", "The chemical potentials rest on energies at 0 K in r²SCAN+rVV10, by our DFT code, of the elements, the host and any competing phases, each relaxed within its symmetry and searched for lower magnetic states in small cells. Those phases were picked from lists of known and predicted crystals by earlier calculations and learned potentials' estimates, so one may have been missed. Unmeasured cells that seem to be only the host with a little of the guest weren't counted.", "The potentials depend on a compound of which our lists have no measured structure. If it isn't really so stable, the defect would usually cost less."], "on HSE06": ["Our DFT code then relaxed the perfect cell and seven of the defect's structures in HSE06, on the same lattice but without dispersion forces. The perfect cell's atoms hardly moved. The valence-band top is the perfect cell's highest level, moved by HSE06's step from its k-point to the true top, and the gap of 0.4 eV is HSE06's by our DFT code.", "A carrier that is widely spread in r²SCAN isn't shown to be localised in the hybrid. In so small a cell such a hole's exchange with itself and the size correction tend to make its level too deep, and it may really be shallow.", "At each structure's end our DFT code searched for a lower electronic state, with the net spin free. The atoms were held in that search, so it can miss a state that is lower only once they have moved. At a charge of 0 the state that counts is that search's, with no net spin, and lies 0.08 eV below the state with two unpaired electrons from which the search began, which is part of its gain on relaxing.", "At a charge of 0 the defect was also relaxed from the structure and spin that it has in DD-RSH-CAM, which gave no clearly lower state that it holds tightly.", "With r²SCAN+rVV10, VASP also relaxed the states that are stable or nearly so in a larger supercell, of 128 atoms whose images lie 17.2 Å apart, and corrected them likewise. That changed their energies by +0.06 eV at 0, +0.09 eV at −1 and −0.01 eV at −2. In that cell they and the perfect crystal were last relaxed with four k-points in place of one, which by itself changed their energies by up to 0.01 eV, except that a state with a trapped or a widely spread carrier kept one, and takes that change from a state without it. HSE06 wasn't run in that cell, and its energies at those charges are given the same changes. Any other charge takes the change of the nearest one that was repeated.", "As the Fermi level rises through the gap, the defect's charge goes from 0 to −1. (0/−1) lies 0.38 eV above the valence-band top and 0.05 eV below the conduction-band bottom. No positive state was found to be stable in the gap (though the crossing (+1/0) lies only 0.03 eV inside the valence band).", "Counting from the valence-band top, the study from r²SCAN+rVV10's energies, in the same gap, has (0/−1) at 0.35 eV.", "At a charge of 0, it has 4 As at 2.50 to 2.56 Å, where In had 4 As at 2.63 Å. At a charge of −1, with one unpaired electron and 64% of the atoms' spin on three As and one Au, it has 4 As at 2.51 to 2.54 Å, where In had 4 As at 2.63 Å.", "The defect's own relaxation in HSE06 gained 0.01 eV at +2, 0.01 eV at +1, 0.09 eV at 0, 0.00 eV at −1 and 0.00 eV at −2.", "Where Au has a partly filled d or f shell, its levels are less sure, since its starting structures and spins come from semilocal functionals, and a hybrid too can misplace such a shell.", "The level (0/−1) lies so near the conduction-band bottom that the charge −1 may not be stable."], "on DD-RSH-CAM": ["Our DFT code then relaxed the perfect cell and six of the defect's structures in DD-RSH-CAM, on the same lattice but without dispersion forces. The perfect cell's atoms hardly moved. The valence-band top is the perfect cell's highest level, moved by DD-RSH-CAM's step from its k-point to the true top, and the gap of 0.5 eV is DD-RSH-CAM's by our DFT code. DD-RSH-CAM's share of exact exchange falls from 100% at short range to 8% at long range, which is the inverse of the crystal's electronic permittivity, and is half way between at 0.4 Å.", "A carrier is widely spread in the hybrid. In so small a cell such a hole's exchange with itself and the size correction tend to make its level too deep, and it may really be shallow. The levels beside a charge of +1 aren't settled.", "A charge of +1 isn't counted, since its last carriers are probably the band's own, which only so small a cell holds near the defect.", "At each structure's end our DFT code searched for a lower electronic state, with the net spin free. The atoms were held in that search, so it can miss a state that is lower only once they have moved. For the states that count it found none more than 0.03 eV lower.", "With r²SCAN+rVV10, VASP also relaxed the states that are stable or nearly so in a larger supercell, of 128 atoms whose images lie 17.2 Å apart, and corrected them likewise. That changed their energies by +0.06 eV at 0, +0.09 eV at −1 and −0.01 eV at −2. In that cell they and the perfect crystal were last relaxed with four k-points in place of one, which by itself changed their energies by up to 0.01 eV, except that a state with a trapped or a widely spread carrier kept one, and takes that change from a state without it. DD-RSH-CAM wasn't run in that cell, and its energies at those charges are given the same changes. Any other charge takes the change of the nearest one that was repeated.", "As the Fermi level rises through the gap, the defect's charge seems to go from +1 to 0, then −1. (+1/0) isn't settled, and came out 0.11 eV above the valence-band top and 0.43 eV below the conduction-band bottom. (0/−1) lies 0.33 eV above the valence-band top and 0.21 eV below the conduction-band bottom.", "Counting from the valence-band top, the study from r²SCAN+rVV10's energies, in HSE06's gap of 0.4 eV, has (0/−1) at 0.35 eV. That puts (0/−1) 0.07 eV below HSE06's conduction-band bottom.", "At a charge of 0, with two unpaired electrons and 55% of the atoms' spin on one Au and three As, it has 4 As at 2.51 to 2.58 Å, where In had 4 As at 2.63 Å. At a charge of +1, with one unpaired electron and 56% of the atoms' spin on one Au and three As, it has 4 As at 2.51 to 2.57 Å, where In had 4 As at 2.63 Å. At a charge of −1, with one unpaired electron and 64% of the atoms' spin on three As and one Au, it has 4 As at 2.52 to 2.55 Å, where In had 4 As at 2.63 Å.", "The defect's own relaxation in DD-RSH-CAM gained 0.01 eV at +2, 0.01 eV at +1, 0.01 eV at 0, 0.00 eV at −1 and 0.00 eV at −2. At a charge of +1 a carrier has a wide orbital, which in so small a cell gains up to 0.14 eV too much by exchange with itself, so it may be bound that much less.", "The following capture's numbers are only for information, and aren't settled, since a carrier has a wide orbital, which so small a cell confines. At a charge of −1 the defect can capture a hole from the valence-band top, which frees 0.33 eV. The atoms then move, by 2.6 amu^½ Å in mass-weighted distance, and give 0.12 eV to phonons, so the emission peaks at 0.21 eV. Of that relaxation, 0.02 eV is the correction for the cell's size, mostly for the ions' polarisation beyond it. The motion and its forces are only those within the cell. By the forces that set off that motion, the phonons' mean energy is 16 meV, and so the Huang–Rhys factor is 7.4. That makes the band 0.10 eV wide at half its height in the cold, and 0.19 eV at 300 K. The two states' parabolas cross 0.09 eV up, which is the classical barrier to capture without light. Any error in DD-RSH-CAM's gap passes into these energies.", "Where Au has a partly filled d or f shell, its levels are less sure, since its starting structures and spins come from semilocal functionals, and a hybrid too can misplace such a shell.", "These further numbers aren't settled. Another state at a charge of 0 isn't counted, since a carrier has a wide orbital, which in so small a cell gains too much by exchange with itself. If it is counted, then by DD-RSH-CAM's own states, at +2, +1, 0, −1 and −2, (+1/0) lies 0.01 eV above the valence-band top, and (0/−1) lies 0.11 eV below the conduction-band bottom. The energy of so spread a hole depends on the cell. At its one k-point, the perfect crystal's highest filled level lies 0.14 eV below the valence-band top, and the hole gains up to 0.14 eV by exchange with itself."]}, "run_times": ["HSE06 single point, with a search for lower states, in our DFT code (54 atoms): 222 s on 8 vCPUs (AMD EPYC).", "HSE06 relaxation, with a search for lower states, in our DFT code (54 atoms): 117 s on 8 vCPUs (AMD EPYC).", "HSE06 band edges of the host in our DFT code (2 atoms): 5 s on 16 vCPUs (AMD EPYC).", "HSE06 relaxation, with a search for lower states, in our DFT code, 7 runs (54 atoms): 14 to 40 s each on one H200.", "DD-RSH-CAM single point, with a search for lower states, in our DFT code (54 atoms): 244 s on 8 vCPUs (AMD EPYC).", "DD-RSH-CAM relaxation, with a search for lower states, in our DFT code, 2 runs (54 atoms): 112 to 2,571 s each on 8 vCPUs (AMD EPYC, Intel Xeon).", "DD-RSH-CAM band edges of the host in our DFT code (2 atoms): 6 s on 16 vCPUs (AMD EPYC).", "DD-RSH-CAM relaxation, with a search for lower states, in our DFT code, 6 runs (54 atoms): 22 to 49 s each on one H200.", "DD-RSH-CAM single point, with a search for lower states, in our DFT code (54 atoms): 36 s on one H200.", "HSE06 single point of a reference in our DFT code, 2 runs (1 atoms): 9 to 15 s each on 8 vCPUs (AMD EPYC).", "r²SCAN+rVV10 single point, with a search for lower states, in our DFT code, 3 runs (54 atoms): 92 to 451 s each on 8 vCPUs (AMD EPYC, Intel Xeon).", "r²SCAN+rVV10 single point of a reference in our DFT code, 2 runs (1 atoms): 3 to 5 s each on 8 vCPUs (AMD EPYC)."]}